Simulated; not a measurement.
{"formula": "GeAs4S8", "space_group": "F-43m", "property": "lattice thermal conductivity", "of": {"temperature_K": 300}, "method": {"name": "harmonic phonons by finite displacements in r²SCAN+rVV10", "program": "Our DFT code for the forces and phonopy 4.13 for the interpolation, with our own scripts for the force constants and sums", "known_error": "In our tests of r²SCAN, 11 of 136 crystals with a measured structure had an imaginary mode, and in 7 crystals whose lowest mode was at 20i to 73i cm⁻¹, VASP's lay within 9 cm⁻¹ of it."}, "caution": "The crystal's structure or ground state is in some doubt; see the notes after the results.", "values": {"conductivity_W_per_m_K": null}, "structure": {"cell": {"a": 10.504}, "sites": [["Ge", "4a", 0, 0, 0], ["As", "16e", 0.3854, 0.3854, 0.3854], ["S", "16e", 0.1218, 0.1218, 0.1218], ["S", "16e", 0.6163, 0.6163, 0.6163]], "relaxed_in": "r²SCAN+rVV10", "starting_structure": "a calculated one from the Open Quantum Materials Database"}, "ground_state": {"method": "r²SCAN+rVV10", "program": "our DFT code", "energy_above_hull_meV_per_atom": 78, "magnetic_order": "none"}, "notes_on_the_results": {"notes": ["No conductivity was calculated, since the Boltzmann equation needs every phonon to be real.", "There are imaginary modes at 2 of the 3 wavevectors that were calculated. The lowest calculated mode is 21i cm⁻¹ at X. It has 85% of its kinetic energy on As and 15% on S, and moves the atoms mostly across the wavevector. As moves furthest. So the crystal would probably distort at 0 K, unless zero-point motion prevents it. Heat can make such a structure stable, which harmonic phonons can't show.", "The remaining notes are on the crystal's structure and ground state.", "At its size, the gap in r²SCAN+rVV10 is typically 20 to 40% too narrow, by our tests, and can be under half the real one."]}, "run_times": {"this_property": ["Our DFT code, r²SCAN+rVV10 single point (13 atoms, 128 k-points): 13 s on 4 vCPUs (AMD EPYC).", "Our DFT code, r²SCAN+rVV10 single point, 23 runs: from 10 s (13 atoms, 128 k-points) to 39 s (26 atoms, 64 k-points) on 16 vCPUs (AMD EPYC), summing to 9.4 min.", "Our DFT code, r²SCAN DFPT permittivity and Born charges with their ground state (13 atoms, 4×4×4 k-mesh, further k-points of its own for the field's response): 20 s on 16 vCPUs (AMD EPYC).", "phonopy, phonon spectrum and thermal properties from given force constants (13 atoms): 3 s on 4 vCPUs (AMD EPYC).", "phonopy, phonon density of states from given force constants (13 atoms): 2 s on 4 vCPUs (AMD EPYC).", "Together these used 2.6 vCPU-hours."]}}